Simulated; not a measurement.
{"what": "The passage of one In atom through monolayer 1H-MoS₂ with one S vacancy in the upper face, at 6% biaxial tension.", "series": ["Metals through monolayer 1H-MoS₂ with one S vacancy in the upper face, at 6% biaxial tension (the metal changes)", "In through monolayer 1H-MoS₂ with one S vacancy in the upper face, under biaxial tension (the strain changes)"], "method": "Plane-wave PAW DFT in our DFT code, with a smooth cutoff about 450 eV, Gaussian smearing of 0.01 eV, a dipole correction and a search for lower electronic states at each minimum and top. Structures, and every value that names no other method, are from r²SCAN+rVV10 on Γ alone, at its own lattice constant. The values of HSE06+rVV10, rev-vdW-DF2, RPBE are single points at those structures, and not their own minima or saddles. HSE06's rVV10 has our DFT code's own fitted damping. RPBE has no dispersion. Each value under energies includes the change that r²SCAN+rVV10 gave on a Γ-centred 3×3 k-mesh. The periodic cell is neutral, with one guest, and the sheet free-standing, with no substrate, metal film or field. Energies are static, with no zero-point or thermal terms, and with collinear spin and no spin–orbit coupling.", "search": "The learned potential PET-MAD-S 1.6 proposed the structures: it dropped the atom on up to ten spots of each face (or of one, where they're alike) and put it at 16 random places in the sheet, all within 2.5 Å of the defect's middle, and relaxed 10 ways through, of which 2 had their minima relaxed in DFT. The minima and tops given here were then relaxed in r²SCAN+rVV10, with every atom free and the cell fixed, the tops by a climbing elastic band. The atom was also dropped into the widest channel in r²SCAN+rVV10 itself. The path is the lowest over all those hops, which may be joined through copies by symmetry. Hops that looked far lower than the highest weren't climbed. No path was tried on which the atom stays behind in place of one of the sheet's, so a lower route may exist.", "lab_check": "The barriers are unchecked, as we found no measured one for a metal's passage through a known opening. Against related measurements, mostly on supported sheets or bulk crystals, r²SCAN+rVV10 missed two of our marks. Taking a top under the free atom's energy plus 0.3 eV as passable, it gave 4 of 5 reported outcomes (3 of them inferred with DFT's help), but not the only one that was blocked, Au at bilayer silica. For K on graphene it gave a binding 46% (0.46 eV) stronger, and a height just over 7% lower, than those on graphite, against marks of 25% and 7%. It met our marks on 6 bond lengths in graphene's holes (1.2% off on average; 4 are EXAFS fits of N-doped carbon powders) and on adatoms' sites and magnetism (5 of 6 right, but not Co's site).", "known_errors": "The search can miss a lower path or minimum. A second one, with other random starts and twice the effort, moved 5 of 58 random cases' barriers by over 0.1 eV: one down by 0.4 eV (53%), and four up by 8 to 14%. Another learned potential led DFT to a barrier over 0.1 eV lower in 2 of 27 (by 4 to 5%), and to such a deeper minimum in 1 of 28 (by 7% of its binding). Cells about twice as large moved 10 barriers by 0.05 eV on average (1.5% of their mean, but 45% of the smallest), and their binding energies by up to 7%, though the cases that depend most on the k-mesh weren't among them. In 4 cases VASP, on the same structures, differed by up to 0.02 eV in the barrier (at most 8%) and up to 0.13 eV in the binding energy (29% of that one).", "definitions": "A minimum counts if the guest has pulled none of the sheet's atoms from its place and lies within 3.3 Å of the defect's axis, or else only where no other was found. A landing is the lowest such one that an atom dropped from that side relaxed into, which can lie within the sheet, or at which the proposed paths stopped at over 2.1 Å from the middle on that side, if the way from there has the same top. A barrier is the path's top over that landing, so it leaves out the energy to get away again afterwards. The binding energy is the free atom's and the empty sheet's, less that of the deepest minimum that counts, which needn't lie on the path. A height is over the sheet's middle plane, as that lies about the atom. The solid metal is tetragonal In.", "empty_sheet": {"cell": "Mo27S53", "unstrained_lattice_constant_A": 3.172, "faces_are_alike": false, "widest_straight_channel_radius_to_the_nuclei_A": 1.95, "cell_moment_muB": {"r²SCAN+rVV10": 2.0, "HSE06+rVV10": 2.0, "rev-vdW-DF2": 2.0, "RPBE": 2.0}, "highest_filled_and_lowest_empty_level_from_the_upper_vacuum_eV": {"r²SCAN+rVV10": [-5.76, -5.29], "HSE06+rVV10": [-6.08, -5.24]}, "about": "This is the lowest form that was found from starts near the plain cut. One whose atoms have hopped to other sites could be lower.", "largest_move_as_the_opening_relaxed_A": 0.72}, "free_atom_moment_muB": {"r²SCAN+rVV10": 1.0, "HSE06+rVV10": 1.0, "rev-vdW-DF2": 1.0, "RPBE": 1.0}, "outcome": "In r²SCAN+rVV10 the cell's moment is 3 μB at the upper landing and 1 at the top, so the barrier assumes that the spin changes freely on the way.", "energies": {"barrier_from_above_eV": {"r²SCAN+rVV10": 3.31, "HSE06+rVV10": 2.55, "rev-vdW-DF2": 3.37, "RPBE": 3.56}, "barrier_from_below_eV": {"r²SCAN+rVV10": 3.0, "HSE06+rVV10": 2.31, "rev-vdW-DF2": 3.1, "RPBE": 3.42}, "binding_energy_eV": {"r²SCAN+rVV10": 3.05, "HSE06+rVV10": 3.09, "rev-vdW-DF2": 2.93, "RPBE": 2.31}, "top_over_the_free_atom_eV": {"r²SCAN+rVV10": 0.26, "HSE06+rVV10": -0.54, "rev-vdW-DF2": 0.44, "RPBE": 1.25}, "deepest_minimum_over_the_solid_metal_eV": {"r²SCAN+rVV10": -0.4}, "top_over_the_solid_metal_eV": {"r²SCAN+rVV10": 2.91}, "deepest_minimum_over_an_adatom_on_the_perfect_sheet_eV": {"r²SCAN+rVV10": -0.73, "HSE06+rVV10": -0.52, "rev-vdW-DF2": -0.83, "RPBE": -0.79}, "top_over_an_adatom_on_the_perfect_sheet_eV": {"r²SCAN+rVV10": 2.57, "HSE06+rVV10": 2.03, "rev-vdW-DF2": 2.54, "RPBE": 2.77}}, "agreement": {"barrier_from_above": "The 4 functionals span 1.01 eV (31% of r²SCAN+rVV10's value), and agree on the sign.", "binding_energy": "The 4 functionals span 0.78 eV (26% of r²SCAN+rVV10's value), and agree on the sign.", "top_over_the_free_atom": "The 4 functionals span 1.79 eV (688% of r²SCAN+rVV10's value), and differ in sign."}, "rates": {"about": "log₁₀ of the passages a second of an atom at the upper landing, by Arrhenius's law with an assumed, and not calculated, attempt frequency of 10¹³ per second. It leaves out getting away on the far side, and the atom's leaving by easier ways.", "at_100_C": {"r²SCAN+rVV10": -31.7, "HSE06+rVV10": -21.4, "rev-vdW-DF2": -32.5, "RPBE": -35.1, "spread_in_decades": 13.6}, "at_400_C": {"r²SCAN+rVV10": -11.8, "HSE06+rVV10": -6.1, "rev-vdW-DF2": -12.2, "RPBE": -13.7, "spread_in_decades": 7.6}}, "landing_from_above": {"height_A": 2.13, "nearest_neighbours_A": {"Mo": [3.07, 3.07, 3.07]}, "guest_hirshfeld_moment_muB": 0.66, "guest_bader_charge_e": 0.49, "largest_move_of_a_sheet_atom_A": 0.53, "cell_moment_muB": {"r²SCAN+rVV10": 3.0, "HSE06+rVV10": 3.0, "rev-vdW-DF2": 3.0, "RPBE": 3.0}, "highest_filled_and_lowest_empty_level_from_the_upper_vacuum_eV": {"r²SCAN+rVV10": [-5.6, -5.08], "HSE06+rVV10": [-5.89, -5.0]}}, "landing_from_below": {"height_A": -3.54, "nearest_neighbours_A": {"S": [2.84, 2.91, 2.93], "Mo": [3.5]}, "guest_hirshfeld_moment_muB": 0.0, "guest_bader_charge_e": 0.72, "largest_move_of_a_sheet_atom_A": 0.47, "cell_moment_muB": {"r²SCAN+rVV10": 1.0, "HSE06+rVV10": 1.0, "rev-vdW-DF2": 1.0, "RPBE": 1.0}, "highest_filled_and_lowest_empty_level_from_the_upper_vacuum_eV": {"r²SCAN+rVV10": [-5.79, -5.27], "HSE06+rVV10": [-6.11, -5.25]}}, "top_of_the_path": {"height_A": -1.91, "nearest_neighbours_A": {"S": [2.42], "Mo": [2.78]}, "guest_hirshfeld_moment_muB": 0.06, "guest_bader_charge_e": 0.78, "sheet_bonds_opened": ["Mo–S from 2.34 to 4.73 Å"], "sheet_bonds_made": ["Mo–S from 3.96 to 2.64 Å", "Mo–S from 3.90 to 2.50 Å"], "largest_move_of_a_sheet_atom_A": 1.33, "cell_moment_muB": {"r²SCAN+rVV10": 1.0, "HSE06+rVV10": 1.0, "rev-vdW-DF2": 1.0, "RPBE": 1.0}, "highest_filled_and_lowest_empty_level_from_the_upper_vacuum_eV": {"r²SCAN+rVV10": [-5.82, -5.51], "HSE06+rVV10": [-6.14, -5.42]}, "energy_of_bending_the_sheet_alone_eV": 2.84}, "path": {"about": "From above to below, in r²SCAN+rVV10, without the finer mesh. Energies count from the landing from above, and the images' include the smearing's entropy.", "steps": [{"minimum_eV": 0.0, "height_A": 2.13, "nearest_neighbours_A": {"Mo": [3.07, 3.07, 3.07]}}, {"hop": "climbed", "top_eV": 3.26, "images_height_A": [2.13, 2.28, 1.44, -0.26, -1.91, -3.17, -2.85, -3.33, -3.54], "images_eV": [0.0, 0.86, 1.61, 2.14, 3.26, 1.64, 1.05, 0.62, 0.29], "images_cell_moment_muB": [3.0, 3.0, 1.0, 1.0, 1.0, 1.0, 1.0, 1.0, 1.0]}, {"minimum_eV": 0.29, "height_A": -3.54, "nearest_neighbours_A": {"S": [2.84, 2.91, 2.93], "Mo": [3.5]}}], "crosses_this_far_from_the_axis_A": 1.1}, "structures": {"about": "Cartesian positions in Å, from r²SCAN+rVV10, of the guest and of 24 of the sheet's atoms about its way.", "cell": [[15.132, 8.737, 0.0], [-15.132, 8.737, 0.0], [0.0, 0.0, 17.0]], "empty": ["Mo 3.39 -1.95 -0.01", "Mo 1.92 1.11 -0.10", "S 3.41 0.02 1.49", "S 3.48 -0.01 -1.54", "S -5.07 2.92 1.49", "S -5.08 2.93 -1.50", "Mo -1.92 1.11 -0.10", "S 0.00 0.00 -0.84", "Mo -3.39 3.94 0.00", "S -1.72 2.94 1.49", "S -1.73 3.02 -1.54", "Mo 0.00 3.91 -0.01", "S 1.72 2.94 1.49", "S 1.73 3.02 -1.54", "Mo -1.72 -4.91 0.00", "Mo -3.39 -1.95 -0.01", "S -1.69 -2.96 1.49", "S -1.75 -3.01 -1.54", "Mo 0.00 -2.22 -0.10", "S 1.69 -2.96 1.49", "S 1.75 -3.01 -1.54", "Mo -5.11 0.97 -0.01", "S -3.41 0.02 1.48", "S -3.48 -0.01 -1.54"], "landing_from_above": ["In 0.00 0.00 2.22", "Mo 3.37 -1.94 0.00", "Mo 1.78 1.03 -0.06", "S 3.37 0.00 1.49", "S 3.41 -0.01 -1.53", "S -5.05 2.92 1.50", "S -5.06 2.92 -1.50", "Mo -1.78 1.03 -0.06", "S 0.00 0.00 -1.37", "Mo -3.37 3.90 0.00", "S -1.69 2.91 1.49", "S -1.70 2.96 -1.53", "Mo 0.00 3.89 0.00", "S 1.69 2.91 1.49", "S 1.70 2.96 -1.53", "Mo -1.69 -4.87 0.00", "Mo -3.37 -1.94 0.00", "S -1.68 -2.92 1.49", "S -1.71 -2.95 -1.53", "Mo 0.00 -2.06 -0.06", "S 1.68 -2.92 1.49", "S 1.71 -2.95 -1.53", "Mo -5.07 0.97 0.00", "S -3.37 0.00 1.49", "S -3.41 -0.01 -1.53"], "landing_from_below": ["In -1.51 0.85 -3.54", "Mo 3.37 -1.94 0.01", "Mo 1.81 1.05 -0.06", "S 3.36 0.00 1.49", "S 3.42 -0.01 -1.53", "S -5.05 2.92 1.49", "S -5.06 2.93 -1.50", "Mo -1.80 1.06 -0.06", "S 0.01 -0.01 -1.31", "Mo -3.38 3.92 -0.01", "S -1.68 2.93 1.48", "S -1.69 3.00 -1.54", "Mo 0.02 3.90 0.00", "S 1.69 2.92 1.49", "S 1.71 2.98 -1.54", "Mo -1.70 -4.88 0.00", "Mo -3.38 -1.97 0.00", "S -1.67 -2.93 1.48", "S -1.73 -2.97 -1.54", "Mo 0.01 -2.11 -0.07", "S 1.69 -2.92 1.49", "S 1.73 -2.97 -1.54", "Mo -5.07 0.98 -0.01", "S -3.36 0.00 1.47", "S -3.43 -0.04 -1.53"], "top_of_the_path": ["In -1.29 0.72 -2.03", "Mo 3.52 -2.03 0.00", "Mo 2.09 0.93 -0.23", "S 3.47 -0.07 1.47", "S 3.74 -0.11 -1.59", "S -4.88 2.82 1.44", "S -4.93 2.84 -1.46", "Mo -3.08 1.76 -0.17", "S 0.81 -0.43 -1.75", "Mo -3.35 4.33 0.00", "S -1.72 3.10 1.38", "S -1.80 3.41 -1.62", "Mo 0.02 4.03 -0.07", "S 1.65 2.82 1.36", "S 1.70 2.96 -1.60", "Mo -1.68 -4.82 -0.04", "Mo -3.50 -2.02 -0.05", "S -1.62 -2.83 1.36", "S -1.73 -2.91 -1.60", "Mo 0.24 -2.25 -0.24", "S 1.79 -2.96 1.46", "S 1.97 -3.16 -1.59", "Mo -5.45 0.73 0.01", "S -3.58 -0.07 1.40", "S -3.90 -0.15 -1.60"]}, "run_times": ["relaxation with r²SCAN+rVV10 in our DFT code (3 atoms): 6 s on 8 vCPUs (AMD EPYC).", "starting structures, relaxed by the learned potential PET-MAD-S 1.6 (80 atoms): 43 s on 4 vCPUs (AMD EPYC).", "r²SCAN+rVV10 relaxations in our DFT code, with searches for lower electronic states, 25 runs (80 to 81 atoms): 223 to 1,733 s each on 16 vCPUs (AMD EPYC, AMD EPYC 9755, Intel Xeon).", "a search for resting places and paths, by the learned potential PET-MAD-S 1.6 (81 atoms): 1,274 s on 8 vCPUs (AMD EPYC).", "r²SCAN+rVV10 climbing elastic band in our DFT code, with a search for lower electronic states at its top, 5 runs (81 atoms): 964 to 5,262 s each on 16 vCPUs (AMD EPYC, Intel Xeon).", "single points in our DFT code, with searches for lower electronic states, by r²SCAN+rVV10, rev-vdW-DF2, RPBE, 5 runs (1 to 81 atoms): 237 to 2,013 s each on 16 vCPUs (AMD EPYC, AMD EPYC 9755).", "HSE06+rVV10 single point in our DFT code, started from r²SCAN+rVV10's, with searches for lower electronic states, 4 runs (1 to 81 atoms): 30 to 98 s each on one H100.", "single points in our DFT code, with searches for lower electronic states, by r²SCAN+rVV10 (80 atoms): 318 s on 16 vCPUs (AMD EPYC 9755).", "HSE06+rVV10 single point in our DFT code, started from r²SCAN+rVV10's, with searches for lower electronic states (80 atoms): 38 s on one H200.", "r²SCAN+rVV10 relaxation of the solid metal in our DFT code (1 atoms): 17 s on 8 vCPUs (AMD EPYC)."]}